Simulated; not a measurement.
{"material": "amorphous Be₀.₈La₀.₂O₁.₁ on GaN", "family": "amorphous insulators on GaN and silicon carbide", "design": {"channel": "GaN", "host": "Be", "guest": "La", "share": 0.2, "nitrogen": 0}, "what": "one cell of amorphous Be₀.₈La₀.₂O₁.₁", "formula": "Be48La12O66", "method": "Quenched from the melt with the learned potential PET-MAD, which also gave the vibrations, and relaxed with its cell in r²SCAN (our DFT code). The gap with vibrations is from one snapshot, so its difference from the gap at rest is noisy. A gap is at Γ. It passes over one filled level for every 20 anions, and up to as many empty ones that are spread over fewer than ten atoms. The optical permittivity is from r²SCAN in VASP.", "check_against_measurements": {"summary": "Barriers for holes were compared with 18 photoemission values from three groups, mostly of simple oxides on GaN. A change of insulator within one group's values was 0.63 eV off, against 1.03 eV for predicting no change, but among the metal oxides alone it was hardly better than predicting no change. Barriers for electrons failed the same check (1.6 eV off, no better than no change), and oxynitrides, the interface's own dipole and the other properties are unchecked.", "properties": {"barrier for holes": {"bar": "missed, with an error in a change of 0.63 eV, where 0.5 was allowed and predicting no change gives 1.03", "least_change_taken_as_resolved": "0.65 eV"}}, "failed": {"barrier for electrons": "an error in a change of 1.63 eV, against a bar of 0.50 and 1.60 for predicting no change"}}, "known_limit": "Against 12 measured cases on GaN and SiC, ten of this method's conduction edges were within about 0.8 eV, as often high as low. MgO's was about 3 eV too low, and that of an oxide of Al and Ti 1.5 eV too high. So a change in the barrier for electrons between insulators was no better than predicting none.", "caveats": ["By our own rule, a cell is partly crystallised if its cations' strongest Bragg peak is over half a perfect crystal's. Glassy ones have 0.15 to 0.4 of it, and some lie between.", "The hybrid's gaps of these glasses can miss those of real films by about 2 eV either way. Silica's is 9.9 eV against a measured 8.9 (Afanas'ev and Stesmans, 2000), and MgO's barriers on GaN are 2.3 eV for holes and 0.1 for electrons, against a measured 1.2 and 2.8 (Supardan and colleagues, 2019)."], "quench_ps": 15.6, "partly_crystallised": false, "density_g_cm3": 4.072, "optical_permittivity_zz": 3.302, "gap_ev": {"r2scan": 4.905, "hse06": 5.979, "dielectric_dependent_pbe0": 7.245, "dielectric_dependent_pbe0_with_vibrations": 7.316}, "cations": {"Be": {"anions_around": 3.646, "median_bond_angstrom": 1.614}, "La": {"anions_around": 7.833, "median_bond_angstrom": 2.544}}, "largest_force_left_ev_angstrom": 0.034, "structure_from_learned_potential": {"lattice_angstrom": [[10.884, 0.0, 0.0], [0.0, 10.884, 0.0], [0.0, 0.0, 10.884]], "sites_fractional": [["Be", 0.1941, 0.296, 0.6818], ["O", 0.837, 0.1072, 0.2928], ["O", 0.434, 0.6765, 0.6933], ["O", 0.7532, 0.2399, 0.8973], ["O", 0.9511, 0.6024, 0.2432], ["Be", 0.553, 0.4723, 0.5198], ["La", 0.8263, 0.7919, 0.8309], ["Be", 0.5594, 0.7103, 0.618], ["O", 0.5167, 0.2071, 0.0315], ["Be", 0.9028, 0.7326, 0.5835], ["Be", 0.0747, 0.9257, 0.2849], ["O", 0.9314, 0.9662, 0.9097], ["O", 0.5268, 0.3981, 0.3942], ["Be", 0.8231, 0.41, 0.6524], ["O", 0.5239, 0.7966, 0.316], ["Be", 0.9214, 0.981, 0.6324], ["Be", 0.249, 0.2713, 0.1166], ["O", 0.1224, 0.3093, 0.1876], ["Be", 0.1512, 0.816, 0.0397], ["Be", 0.8426, 0.1732, 0.8135], ["Be", 0.0113, 0.0953, 0.9248], ["Be", 0.4415, 0.7533, 0.818], ["O", 0.1417, 0.3166, 0.5493], ["La", 0.1504, 0.526, 0.205], ["Be", 0.2317, 0.3234, 0.4392], ["O", 0.6785, 0.5274, 0.1768], ["O", 0.5039, 0.456, 0.0402], ["Be", 0.7185, 0.6032, 0.5517], ["Be", 0.8896, 0.1727, 0.596], ["O", 0.1271, 0.6403, 0.4166], ["Be", 0.1303, 0.0555, 0.0719], ["O", 0.4607, 0.421, 0.6197], ["La", 0.1961, 0.0374, 0.5232], ["O", 0.9832, 0.1938, 0.8253], ["O", 0.4607, 0.8911, 0.829], ["O", 0.5049, 0.2376, 0.7527], ["O", 0.4995, 0.9606, 0.0739], ["Be", 0.796, 0.19, 0.1837], ["Be", 0.6983, 0.5328, 0.736], ["La", 0.7367, 0.8343, 0.3999], ["La", 0.3728, 0.1135, 0.8871], ["O", 0.3616, 0.7194, 0.4546], ["La", 0.7855, 0.4359, 0.3388], ["Be", 0.4051, 0.4378, 0.3195], ["Be", 0.4264, 0.2506, 0.6314], ["O", 0.2139, 0.8065, 0.5944], ["O", 0.9368, 0.904, 0.3272], ["O", 0.2734, 0.45, 0.3914], ["O", 0.6031, 0.4796, 0.8261], ["O", 0.7073, 0.2552, 0.4167], ["O", 0.0036, 0.1383, 0.0658], ["O", 0.3816, 0.4572, 0.822], ["Be", 0.095, 0.8096, 0.6677], ["Be", 0.0124, 0.3642, 0.5197], ["O", 0.4477, 0.5675, 0.2575], ["O", 0.3019, 0.3035, 0.9881], ["O", 0.2228, 0.5381, 0.9825], ["O", 0.8423, 0.8613, 0.6027], ["La", 0.5786, 0.7348, 0.1116], ["O", 0.0817, 0.0774, 0.3215], ["Be", 0.5724, 0.2751, 0.4424], ["O", 0.6898, 0.669, 0.6835], ["Be", 0.0444, 0.3085, 0.8726], ["Be", 0.3168, 0.6993, 0.6016], ["Be", 0.5052, 0.3833, 0.7609], ["O", 0.0511, 0.9408, 0.7037], ["Be", 0.5029, 0.0705, 0.4115], ["La", 0.0497, 0.5735, 0.8512], ["O", 0.8398, 0.4896, 0.7693], ["Be", 0.2099, 0.7615, 0.4446], ["O", 0.438, 0.6655, 0.9357], ["O", 0.269, 0.206, 0.3708], ["O", 0.6757, 0.8374, 0.9585], ["O", 0.9545, 0.0734, 0.5182], ["O", 0.8166, 0.0948, 0.6926], ["O", 0.2623, 0.7441, 0.096], ["O", 0.6108, 0.0533, 0.8765], ["Be", 0.4385, 0.3271, 0.0604], ["O", 0.2457, 0.123, 0.1451], ["Be", 0.9851, 0.5975, 0.3942], ["Be", 0.2676, 0.4144, 0.9005], ["Be", 0.4836, 0.5212, 0.9093], ["Be", 0.9486, 0.049, 0.3706], ["O", 0.6461, 0.0262, 0.4309], ["O", 0.5814, 0.6169, 0.4833], ["O", 0.4928, 0.1844, 0.5161], ["Be", 0.7301, 0.1252, 0.3823], ["Be", 0.3089, 0.6508, 0.9997], ["O", 0.2921, 0.1925, 0.6728], ["Be", 0.4572, 0.8437, 0.4602], ["O", 0.9973, 0.3831, 0.9834], ["O", 0.9885, 0.4519, 0.4158], ["Be", 0.6512, 0.1608, 0.9629], ["O", 0.1014, 0.7896, 0.9073], ["O", 0.2534, 0.5644, 0.6187], ["O", 0.7059, 0.46, 0.5842], ["Be", 0.5627, 0.9324, 0.9338], ["Be", 0.4761, 0.6627, 0.3718], ["O", 0.1539, 0.3688, 0.8007], ["Be", 0.5406, 0.4963, 0.1706], ["O", 0.8483, 0.6465, 0.481], ["O", 0.3758, 0.333, 0.2024], ["Be", 0.3794, 0.2112, 0.2768], ["O", 0.1829, 0.8734, 0.3631], ["La", 0.6008, 0.0353, 0.6648], ["Be", 0.8668, 0.6635, 0.1441], ["La", 0.3413, 0.9269, 0.2253], ["Be", 0.994, 0.2843, 0.1013], ["La", 0.8603, 0.9531, 0.1138], ["La", 0.7679, 0.4294, 0.9846], ["O", 0.7032, 0.1131, 0.1063], ["Be", 0.3744, 0.5234, 0.6879], ["O", 0.9044, 0.3118, 0.5957], ["O", 0.3977, 0.9735, 0.4414], ["Be", 0.0724, 0.9272, 0.8557], ["Be", 0.1604, 0.1785, 0.265], ["O", 0.5599, 0.8413, 0.5629], ["O", 0.4845, 0.117, 0.2682], ["O", 0.1544, 0.0347, 0.9236], ["Be", 0.2157, 0.5461, 0.4847], ["O", 0.8803, 0.641, 0.0005], ["O", 0.0006, 0.7021, 0.679], ["O", 0.7744, 0.7664, 0.1884], ["O", 0.102, 0.9182, 0.1321], ["O", 0.8549, 0.3155, 0.1652], ["Be", 0.5509, 0.0972, 0.1302]]}, "structure_after_r2scan": {"lattice_angstrom": [[10.748, -0.121, -0.01], [-0.121, 11.156, -0.136], [-0.01, -0.136, 10.736]], "sites_fractional": [["Be", 0.193, 0.2976, 0.6787], ["O", 0.849, 0.1114, 0.3022], ["O", 0.4385, 0.6733, 0.6937], ["O", 0.7575, 0.2319, 0.9071], ["O", 0.9461, 0.6, 0.2417], ["Be", 0.553, 0.4692, 0.5155], ["La", 0.8334, 0.7928, 0.8379], ["Be", 0.564, 0.706, 0.6168], ["O", 0.5145, 0.2093, 0.0379], ["Be", 0.8999, 0.7316, 0.5871], ["Be", 0.077, 0.9246, 0.2867], ["O", 0.9333, 0.972, 0.91], ["O", 0.5264, 0.4009, 0.3867], ["Be", 0.8174, 0.4001, 0.6421], ["O", 0.5243, 0.7961, 0.3168], ["Be", 0.927, 0.9755, 0.6361], ["Be", 0.2459, 0.2753, 0.1192], ["O", 0.1192, 0.3068, 0.1964], ["Be", 0.1526, 0.8181, 0.0392], ["Be", 0.8441, 0.1668, 0.8191], ["Be", 0.0177, 0.0975, 0.924], ["Be", 0.4422, 0.7515, 0.8194], ["O", 0.135, 0.3198, 0.5486], ["La", 0.1442, 0.5199, 0.2047], ["Be", 0.2302, 0.3259, 0.4405], ["O", 0.6795, 0.5402, 0.1727], ["O", 0.5028, 0.4535, 0.0394], ["Be", 0.7204, 0.6, 0.5476], ["Be", 0.8959, 0.1651, 0.6039], ["O", 0.1264, 0.6396, 0.4171], ["Be", 0.1365, 0.0581, 0.0746], ["O", 0.4595, 0.4207, 0.6167], ["La", 0.1989, 0.0354, 0.5293], ["O", 0.9878, 0.1927, 0.8238], ["O", 0.454, 0.8872, 0.8291], ["O", 0.5089, 0.2449, 0.7518], ["O", 0.4951, 0.9626, 0.0758], ["Be", 0.7738, 0.2038, 0.2126], ["Be", 0.7061, 0.5321, 0.7369], ["La", 0.7413, 0.8337, 0.4015], ["La", 0.3739, 0.1219, 0.8861], ["O", 0.363, 0.72, 0.4559], ["La", 0.7803, 0.4425, 0.3326], ["Be", 0.4011, 0.4373, 0.3155], ["Be", 0.4338, 0.255, 0.6257], ["O", 0.2182, 0.8024, 0.601], ["O", 0.9367, 0.9079, 0.3284], ["O", 0.2696, 0.4505, 0.3917], ["O", 0.6067, 0.4828, 0.8256], ["O", 0.6863, 0.2463, 0.3416], ["O", 0.0108, 0.1404, 0.0668], ["O", 0.3814, 0.458, 0.8212], ["Be", 0.0988, 0.8066, 0.6751], ["Be", 0.005, 0.3597, 0.5134], ["O", 0.4427, 0.5675, 0.2556], ["O", 0.2972, 0.3059, 0.9875], ["O", 0.2221, 0.5392, 0.984], ["O", 0.8454, 0.8589, 0.6061], ["La", 0.5811, 0.7412, 0.1082], ["O", 0.0894, 0.0721, 0.3262], ["Be", 0.5615, 0.2716, 0.4067], ["O", 0.6989, 0.6628, 0.6829], ["Be", 0.0459, 0.3091, 0.8749], ["Be", 0.319, 0.6976, 0.6035], ["Be", 0.5055, 0.3864, 0.7591], ["O", 0.0558, 0.9371, 0.7062], ["Be", 0.5046, 0.0724, 0.4149], ["La", 0.0508, 0.5692, 0.8434], ["O", 0.8429, 0.4765, 0.7621], ["Be", 0.2097, 0.7604, 0.4481], ["O", 0.4405, 0.6631, 0.9368], ["O", 0.2689, 0.2094, 0.3764], ["O", 0.6727, 0.8463, 0.9526], ["O", 0.9637, 0.0682, 0.5275], ["O", 0.8146, 0.0906, 0.6963], ["O", 0.2631, 0.7478, 0.0943], ["O", 0.6006, 0.0571, 0.8789], ["Be", 0.4371, 0.328, 0.0629], ["O", 0.2518, 0.1305, 0.1509], ["Be", 0.9821, 0.5981, 0.3971], ["Be", 0.2662, 0.4157, 0.9013], ["Be", 0.4846, 0.5214, 0.9102], ["Be", 0.9541, 0.0479, 0.3773], ["O", 0.6519, 0.028, 0.4352], ["O", 0.5814, 0.6149, 0.4819], ["O", 0.5041, 0.1915, 0.5098], ["Be", 0.731, 0.1234, 0.3783], ["Be", 0.3095, 0.6511, 0.0024], ["O", 0.2931, 0.1985, 0.667], ["Be", 0.4612, 0.842, 0.4634], ["O", 0.9995, 0.3805, 0.9888], ["O", 0.9828, 0.4557, 0.4203], ["Be", 0.6496, 0.1595, 0.9714], ["O", 0.0989, 0.7937, 0.9056], ["O", 0.2515, 0.5652, 0.621], ["O", 0.7071, 0.4575, 0.5708], ["Be", 0.5553, 0.9349, 0.9327], ["Be", 0.4742, 0.6621, 0.371], ["O", 0.1524, 0.3705, 0.7992], ["Be", 0.5399, 0.5048, 0.1679], ["O", 0.8487, 0.6489, 0.4777], ["O", 0.3729, 0.331, 0.2033], ["Be", 0.3657, 0.2021, 0.2655], ["O", 0.1813, 0.8693, 0.3677], ["La", 0.5983, 0.0323, 0.6651], ["Be", 0.8653, 0.6643, 0.1402], ["La", 0.3417, 0.925, 0.2283], ["Be", 0.99, 0.282, 0.1063], ["La", 0.8599, 0.9725, 0.1189], ["La", 0.7695, 0.4239, 0.9838], ["O", 0.6968, 0.1142, 0.1181], ["Be", 0.3745, 0.5222, 0.6864], ["O", 0.8915, 0.2994, 0.5808], ["O", 0.4053, 0.9722, 0.4538], ["Be", 0.0754, 0.929, 0.8585], ["Be", 0.1589, 0.1796, 0.272], ["O", 0.5675, 0.8363, 0.5662], ["O", 0.4771, 0.1152, 0.2722], ["O", 0.1595, 0.0369, 0.9242], ["Be", 0.2105, 0.5455, 0.4851], ["O", 0.8803, 0.6341, 0.9936], ["O", 0.9992, 0.7014, 0.6814], ["O", 0.7819, 0.774, 0.1793], ["O", 0.1096, 0.9229, 0.1329], ["O", 0.8527, 0.3145, 0.1683], ["Be", 0.546, 0.0978, 0.1358]]}, "run_times": ["r²SCAN and HSE06 on the channel's crystal in our DFT code (4 atoms): 11 s on 16 vCPUs (Intel Xeon).", "melt, quench and vibrations of the glass with PET-MAD, 6 runs (126 atoms): 3,064 to 4,142 s each on 4 vCPUs (AMD EPYC).", "r²SCAN relaxation of the glass in our DFT code, 6 runs (126 atoms): 111 to 193 s each on 16 vCPUs (AMD EPYC, Intel Xeon).", "levels of the glass in our DFT code, once with HSE06 and twice with dielectric-dependent PBE0, 6 runs (126 atoms): 184 to 277 s each on 16 vCPUs (AMD EPYC, Intel Xeon).", "melt and quench of the insulator on the channel with PET-MAD, 10 runs (324 atoms): 1,222 to 2,664 s each on 16 vCPUs (AMD EPYC, Intel Xeon).", "r²SCAN relaxation of the stack in our DFT code, 10 runs (414 atoms): 381 to 1,903 s each on 16 vCPUs (Intel Xeon)."]}